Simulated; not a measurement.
{"material": "amorphous SiO₂/largely crystalline HfO₂ with an oxide layer of 75% Zr and 25% Ga", "family": "dipole layers between amorphous silica and largely crystalline hafnia", "design": {"dopant": "Ga", "codopant": "Zr", "share": 75}, "added_cations_1e14_per_cm2": {"Ga": 1.81, "Zr": 5.44}, "method": "Learned potentials made this structure. NEP89 quenched the two films, and PET-MAD relaxed them, and then, with every mass set to 25 u, melted the middle of the stack at 5000 K, held it at 3200 K for 4.5 ps, cooled it to 1400 K in 9 ps and then to 100 K, and relaxed it. r²SCAN at 500 eV (PAW, Γ point, dipole correction) then relaxed it for up to 12 steps, towards 0.12 eV/Å. Atoms tagged 0 stayed where the potentials put them, and those tagged 2 moved as one body. The undoped stacks' and crystalline oxides' values were calculated beforehand in the DFT code, with the same PAW files. A threshold shift is the vacuum step of a blank, which is the same stack with a layer of HfO₂, less this stack's.", "check_against_measurements": "This method missed its check: for six elements, differences between mean shifts were 0.32 V off, where 0.25 was allowed and predicting no change gives 0.44. That supports a large change's direction, and not its size. The other quantities are unchecked. No measured shift was compared for Ga. No measured shift was compared for Zr.", "limits": "There is no silicon channel, gate metal or fixed charge, and the layer was put at the interface by hand. The potentials have no explicit long-range electrostatics. PET-MAD's energies favour large dipoles more than r²SCAN's do, so it probably exaggerates differences between layers. The slab's free faces can set its gap. The melt's height is fixed by an assumed volume for each oxide, which the added thickness mostly repeats.", "note": "This is one small glass. Its step scatters from glass to glass by 0.6 to 1.2 V, depending on the layer, so only the mean of many is a prediction. A state's shares are as the DFT code divides it among the atoms, and another division would give other shares.", "zero_of_the_shifts": "The blank only adds HfO₂ to HfO₂, which should shift nothing, yet its vacuum step lies 0.26 ± 0.05 V from that of the stack with no layer, for an unknown cause. So the zero of these shifts is unsure by about that much, and those from the blank were mostly more negative than the measured ones. This layer's mean shift is negative from the blank and positive from the stack with no layer, so the calculation doesn't show which way it moves a threshold.", "threshold_shift_of_all_cells_V": {"mean": -0.152, "standard_error": 0.068, "cells": 128, "mean_from_the_stack_with_no_layer": 0.113}, "r2SCAN": {"vacuum_step_hafnia_less_silica_eV": -1.723, "slab_gap_eV": 3.823, "highest_filled_state_shares": {"Si": 0.0, "O": 0.96, "Hf": 0.04, "Ga": 0.0, "Zr": 0.0}, "lowest_empty_state_shares": {"Si": 0.01, "O": 0.34, "Hf": 0.15, "Ga": 0.0, "Zr": 0.5}, "threshold_shift_V": 0.243, "largest_force_left_eV_per_angstrom": 0.142, "dopants": {"Ga": {"effective_coordination_number": 4.23, "oxygen_bond_angstrom": 1.863, "share_of_its_oxygens_on_Si": 0.67, "share_of_its_oxygens_on_Hf": 0.44}, "Zr": {"effective_coordination_number": 4.79, "oxygen_bond_angstrom": 2.065, "share_of_its_oxygens_on_Si": 0.55, "share_of_its_oxygens_on_Hf": 0.69}}, "Si_O_Si_bridges": 35, "oxygens_on_one_Si": 26, "O_O_bonds": 0}, "structure_from_the_learned_potentials": {"cell_angstrom": [10.5, 10.5, 29.0], "elements": "Si O Si O O O O O O Si O O Si O O O Si O O O Si O O O Si O O O O O Si O Si Si Si Si Si Si O O O O O Si Si O O O Si O O Si O Si Si O O Si O Si O O O O Si O O O O O Si O O Hf O O O O O O O O Hf Hf O Hf O O Hf O O O O O O O O O Hf Hf Hf Hf Hf Hf Hf O Hf O O O O O Hf Hf Hf Hf O O O Hf O O O Hf O O O Hf O O O O O Hf Hf O O O O Hf O Hf O O Ga O Zr O O Zr O Zr Zr O O O Zr Ga O O O O O Zr O O O", "tags": "00101001100001000111111100000101000011100011011011010110011001000110111021122122111211212121211222121211122111121121221122221122221212211212122111111111111111111111111", "positions_angstrom": [[4.132, 8.754, 5.909], [2.688, 8.373, 5.207], [5.942, 7.474, 13.104], [7.721, 10.191, 6.27], [0.943, 9.208, 14.863], [3.812, 10.216, 6.517], [1.936, 1.716, 6.027], [4.363, 4.038, 10.616], [2.231, 6.411, 12.428], [5.612, 3.394, 6.621], [0.353, 2.418, 8.117], [10.269, 0.332, 6.623], [8.254, 7.881, 8.444], [9.502, 3.042, 10.253], [8.756, 3.938, 7.879], [3.432, 5.638, 8.327], [9.342, 2.672, 8.711], [2.481, 2.239, 10.758], [3.814, 0.059, 17.696], [6.626, 2.91, 10.728], [4.082, 3.743, 16.516], [6.396, 5.365, 9.568], [8.653, 6.945, 16.426], [1.39, 6.106, 9.805], [0.407, 1.832, 6.579], [3.043, 1.366, 8.297], [9.001, 9.326, 8.427], [4.945, 4.82, 6.198], [0.233, 7.231, 5.528], [6.864, 0.417, 13.109], [9.237, 6.753, 5.967], [0.274, 4.947, 11.8], [8.638, 3.799, 6.252], [2.546, 6.866, 8.952], [3.883, 5.871, 6.772], [1.753, 7.31, 6.054], [1.017, 6.34, 11.349], [9.825, 5.925, 15.885], [1.292, 0.049, 10.166], [9.83, 2.774, 5.752], [2.514, 5.866, 5.877], [5.71, 3.415, 8.225], [9.145, 3.124, 12.771], [7.939, 9.76, 13.384], [7.04, 8.724, 6.051], [8.999, 4.57, 15.437], [9.196, 10.023, 12.428], [8.46, 1.379, 8.233], [5.762, 3.892, 9.756], [5.65, 4.14, 16.872], [4.424, 7.41, 6.797], [2.452, 9.072, 14.304], [5.634, 8.903, 5.247], [7.229, 6.166, 10.674], [9.443, 4.072, 11.498], [9.16, 6.843, 7.59], [8.917, 5.226, 5.539], [2.687, 0.885, 9.832], [7.933, 7.435, 9.953], [3.354, 1.25, 6.728], [6.888, 8.104, 7.573], [0.219, 7.761, 11.428], [7.098, 3.296, 5.956], [4.581, 2.198, 6.217], [8.854, 0.055, 7.383], [3.345, 7.815, 9.957], [9.121, 1.941, 15.383], [1.863, 7.658, 7.674], [8.335, 5.208, 11.31], [3.276, 3.416, 17.917], [3.512, 3.123, 11.626], [8.114, 7.74, 5.304], [9.194, 1.592, 23.739], [6.696, 10.422, 19.611], [1.444, 10.355, 18.996], [6.385, 1.59, 23.789], [9.195, 5.095, 23.736], [8.18, 9.06, 19.903], [1.455, 3.341, 21.977], [3.95, 8.591, 23.74], [8.012, 4.962, 20.029], [0.439, 3.829, 19.061], [1.321, 5.966, 18.751], [10.489, 10.339, 23.365], [5.964, 6.894, 17.776], [4.203, 3.179, 19.751], [3.945, 1.597, 23.735], [2.728, 5.24, 20.12], [7.822, 1.592, 22.266], [4.408, 2.108, 12.595], [3.986, 6.84, 21.78], [3.901, 2.383, 15.645], [9.201, 8.593, 23.739], [5.588, 6.591, 14.432], [0.299, 7.592, 19.163], [3.942, 5.095, 23.74], [6.384, 5.09, 23.79], [3.98, 3.348, 21.78], [7.419, 3.018, 15.905], [5.239, 6.842, 23.366], [10.374, 0.253, 15.542], [2.574, 5.093, 22.264], [9.069, 3.148, 19.6], [4.261, 7.055, 19.657], [6.83, 5.176, 18.443], [6.705, 3.342, 21.976], [10.492, 6.842, 23.361], [1.238, 1.394, 16.458], [6.355, 1.429, 15.957], [5.122, 1.411, 19.645], [2.639, 1.798, 20.072], [9.231, 3.34, 21.782], [2.045, 5.53, 14.17], [4.867, 0.2, 16.112], [7.822, 5.092, 22.265], [3.448, 10.278, 19.603], [9.234, 10.34, 21.782], [1.136, 5.092, 23.787], [3.181, 6.768, 17.961], [10.108, 9.44, 19.176], [1.135, 1.591, 23.793], [6.391, 8.593, 23.791], [6.708, 10.341, 21.973], [5.234, 3.342, 23.363], [7.352, 8.258, 13.359], [6.191, 6.519, 11.838], [6.71, 6.843, 21.979], [5.242, 10.34, 23.364], [1.458, 10.342, 21.977], [3.985, 10.338, 21.783], [9.589, 9.605, 17.245], [9.235, 6.843, 21.779], [0.828, 1.059, 13.734], [2.577, 8.593, 22.266], [2.571, 1.592, 22.266], [1.208, 3.658, 14.757], [3.345, 10.414, 14.716], [1.461, 6.844, 21.971], [5.187, 8.96, 19.676], [10.485, 3.34, 23.366], [2.806, 8.409, 20.171], [7.827, 8.592, 22.267], [1.142, 8.59, 23.789], [5.604, 8.816, 15.863], [9.943, 3.292, 14.402], [3.003, 7.627, 14.895], [7.718, 8.761, 16.548], [7.754, 1.625, 20.184], [2.313, 9.227, 12.648], [0.509, 9.666, 11.762], [3.914, 0.036, 10.454], [2.446, 2.068, 14.194], [1.264, 1.916, 18.408], [5.27, 4.962, 19.6], [3.51, 5.057, 15.686], [0.262, 6.275, 14.588], [4.61, 6.975, 16.114], [3.768, 8.938, 11.294], [6.702, 3.475, 14.109], [8.468, 9.811, 14.96], [7.974, 3.567, 17.872], [0.429, 5.648, 17.037], [9.949, 1.39, 18.917], [6.452, 2.279, 12.624], [4.829, 8.548, 12.692], [6.865, 10.137, 17.694], [2.728, 3.807, 12.892]]}, "structure_after_r2SCAN": {"cell_angstrom": [10.5, 10.5, 29.0], "elements": "Si O Si O O O O O O Si O O Si O O O Si O O O Si O O O Si O O O O O Si O Si Si Si Si Si Si O O O O O Si Si O O O Si O O Si O Si Si O O Si O Si O O O O Si O O O O O Si O O Hf O O O O O O O O Hf Hf O Hf O O Hf O O O O O O O O O Hf Hf Hf Hf Hf Hf Hf O Hf O O O O O Hf Hf Hf Hf O O O Hf O O O Hf O O O Hf O O O O O Hf Hf O O O O Hf O Hf O O Ga O Zr O O Zr O Zr Zr O O O Zr Ga O O O O O Zr O O O", "tags": "00101001100001000111111100000101000011100011011011010110011001000110111021122122111211212121211222121211122111121121221122221122221212211212122111111111111111111111111", "positions_angstrom": [[4.132, 8.754, 5.909], [2.688, 8.373, 5.207], [6.058, 7.602, 12.983], [7.721, 10.191, 6.27], [1.0, 9.511, 14.606], [3.812, 10.216, 6.517], [1.936, 1.716, 6.027], [4.406, 4.106, 10.547], [2.248, 6.497, 12.372], [5.612, 3.394, 6.621], [0.353, 2.418, 8.117], [10.269, 0.332, 6.623], [8.254, 7.881, 8.444], [9.559, 3.057, 10.239], [8.756, 3.938, 7.879], [3.432, 5.638, 8.327], [9.342, 2.672, 8.711], [2.57, 2.244, 10.792], [4.08, 0.309, 17.389], [6.73, 3.023, 10.668], [4.359, 4.048, 16.251], [6.431, 5.433, 9.494], [8.771, 6.766, 16.603], [1.369, 6.127, 9.798], [0.407, 1.832, 6.579], [3.043, 1.366, 8.297], [9.001, 9.326, 8.427], [4.945, 4.82, 6.198], [0.233, 7.231, 5.528], [6.9, 0.543, 13.381], [9.237, 6.753, 5.967], [0.297, 4.955, 11.837], [8.638, 3.799, 6.252], [2.546, 6.866, 8.952], [3.883, 5.871, 6.772], [1.753, 7.31, 6.054], [1.004, 6.368, 11.342], [10.002, 5.928, 15.794], [1.322, 0.083, 10.143], [9.83, 2.774, 5.752], [2.514, 5.866, 5.877], [5.71, 3.415, 8.225], [9.038, 3.163, 12.698], [8.028, 9.882, 13.391], [7.04, 8.724, 6.051], [9.211, 4.605, 15.232], [9.2, 10.247, 12.353], [8.46, 1.379, 8.233], [5.806, 3.959, 9.716], [5.897, 4.504, 16.624], [4.424, 7.41, 6.797], [2.528, 9.322, 14.129], [5.634, 8.903, 5.247], [7.256, 6.207, 10.624], [9.456, 4.11, 11.453], [9.16, 6.843, 7.59], [8.917, 5.226, 5.539], [2.724, 0.911, 9.83], [7.943, 7.505, 9.963], [3.354, 1.25, 6.728], [6.888, 8.104, 7.573], [0.169, 7.771, 11.425], [7.098, 3.296, 5.956], [4.581, 2.198, 6.217], [8.854, 0.055, 7.383], [3.365, 7.816, 9.926], [9.17, 1.99, 15.36], [1.863, 7.658, 7.674], [8.404, 5.276, 11.21], [3.566, 3.736, 17.674], [3.636, 3.163, 11.591], [8.114, 7.74, 5.304], [9.736, 1.943, 23.455], [7.126, 10.781, 19.404], [1.723, 10.691, 18.836], [6.927, 1.94, 23.505], [9.737, 5.445, 23.453], [8.616, 9.31, 19.749], [1.997, 3.691, 21.694], [4.492, 8.941, 23.456], [8.543, 5.37, 19.726], [0.931, 4.107, 18.942], [1.769, 6.052, 18.491], [11.031, 10.69, 23.082], [6.312, 7.368, 17.565], [4.672, 3.593, 19.44], [4.487, 1.948, 23.451], [3.264, 5.492, 19.857], [8.365, 1.942, 21.982], [4.626, 2.205, 12.481], [4.528, 7.19, 21.496], [4.118, 2.675, 15.402], [9.743, 8.943, 23.456], [5.786, 6.788, 14.364], [0.764, 7.662, 18.965], [4.484, 5.445, 23.457], [6.926, 5.441, 23.507], [4.522, 3.698, 21.496], [7.563, 3.246, 15.796], [5.781, 7.192, 23.082], [10.456, 0.404, 15.6], [3.116, 5.443, 21.98], [9.498, 3.488, 19.298], [4.747, 7.386, 19.371], [7.415, 5.647, 18.132], [7.247, 3.692, 21.693], [11.034, 7.192, 23.078], [1.569, 1.558, 16.17], [6.462, 1.726, 16.199], [5.588, 1.759, 19.325], [3.121, 2.117, 19.793], [9.773, 3.69, 21.499], [2.092, 5.61, 14.105], [5.051, 0.522, 15.755], [8.364, 5.442, 21.982], [3.876, 10.624, 19.33], [9.776, 10.69, 21.498], [1.678, 5.442, 23.504], [3.572, 7.011, 17.732], [10.559, 9.471, 19.029], [1.677, 1.941, 23.509], [6.934, 8.943, 23.508], [7.251, 10.691, 21.69], [5.777, 3.692, 23.08], [7.465, 8.397, 13.138], [6.232, 6.529, 11.803], [7.252, 7.193, 21.696], [5.784, 10.69, 23.08], [2.001, 10.692, 21.694], [4.527, 10.688, 21.499], [9.951, 9.597, 17.151], [9.777, 7.193, 21.496], [0.696, 1.454, 13.694], [3.12, 8.943, 21.982], [3.113, 1.942, 21.983], [1.266, 3.846, 14.7], [3.402, 10.695, 14.451], [2.003, 7.194, 21.688], [5.631, 9.328, 19.417], [11.027, 3.69, 23.082], [3.266, 8.754, 19.877], [8.369, 8.942, 21.983], [1.684, 8.94, 23.505], [5.833, 9.144, 15.697], [10.101, 3.146, 14.213], [3.157, 7.992, 14.836], [7.831, 8.788, 16.544], [8.289, 1.935, 19.916], [2.359, 9.327, 12.484], [0.478, 9.68, 11.688], [3.979, 0.064, 10.372], [2.48, 2.202, 14.171], [1.674, 2.182, 18.125], [5.785, 5.36, 19.296], [3.672, 5.336, 15.484], [0.346, 6.501, 14.524], [4.753, 7.319, 15.944], [3.814, 8.979, 11.203], [6.718, 3.582, 14.043], [8.653, 9.774, 14.918], [8.249, 3.886, 17.681], [0.717, 5.705, 16.854], [10.279, 1.888, 18.284], [6.659, 2.373, 12.566], [4.914, 8.64, 12.582], [7.44, 10.339, 17.552], [2.853, 3.875, 12.849]]}, "run_times": ["melt and quench of 2 cells with the learned potential PET-MAD, 64 runs (167 atoms): 3,161 to 8,061 s each on 4 vCPUs (AMD EPYC).", "r²SCAN relaxation, 128 runs (167 atoms): 102 to 1,540 s each on 16 vCPUs (AMD EPYC, Intel Xeon).", "HSE06 single point, 4 runs (167 atoms): 429 to 644 s each on 16 vCPUs (AMD EPYC)."]}